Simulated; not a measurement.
{"material": "amorphous SiO₂/largely crystalline HfO₂ with an oxide layer of 50% Dy and 50% Ga", "family": "dipole layers between amorphous silica and largely crystalline hafnia", "design": {"dopant": "Ga", "codopant": "Dy", "share": 50}, "added_cations_1e14_per_cm2": {"Dy": 3.63, "Ga": 3.63}, "method": "Learned potentials made this structure. NEP89 quenched the two films, and PET-MAD relaxed them, and then, with every mass set to 25 u, melted the middle of the stack at 5000 K, held it at 3200 K for 4.5 ps, cooled it to 1400 K in 9 ps and then to 100 K, and relaxed it. r²SCAN in our DFT code at 500 eV (PAW, Γ point, dipole correction) then relaxed it for up to 12 steps, towards 0.12 eV/Å. Atoms tagged 0 stayed where the potentials put them, and those tagged 2 moved as one body. The undoped stacks' and crystalline oxides' values were calculated beforehand in our DFT code, with the same PAW files. A threshold shift is the vacuum step of a blank, which is the same stack with a layer of HfO₂, less this stack's. The learned potential is poor for open 4f shells, so it melted Y in place of Dy, and only the DFT relaxation tells the two apart. There Dy is trivalent, with its 4f electrons held in the core, so their levels are left out of the gap.", "check_against_measurements": "This method missed its check: for six elements, differences between mean shifts were 0.32 V off, where 0.25 was allowed and predicting no change gives 0.44. That supports a large change's direction, and not its size. The other quantities are unchecked. Measured with Dy alone, in other stacks: about −0.25 V from a 1 nm cap, of which an unknown share reached the interface (Van Elshocht et al., Journal of Vacuum Science and Technology B 27, 209, 2009). No measured shift was compared for Ga.", "limits": "There is no silicon channel, gate metal or fixed charge, and the layer was put at the interface by hand. The potentials have no explicit long-range electrostatics. PET-MAD's energies favour large dipoles more than r²SCAN's do, so it probably exaggerates differences between layers. The slab's free faces can set its gap. The melt's height is fixed by an assumed volume for each oxide, which the added thickness mostly repeats.", "note": "This is one small glass. Its step scatters from glass to glass by 0.6 to 1.2 V, depending on the layer, so only the mean of many is a prediction. A state's shares are as our DFT code divides it among the atoms, and another division would give other shares.", "caution": "Some of these results are doubtful; see the notes after them.", "zero_of_the_shifts": "The blank only adds HfO₂ to HfO₂, which should shift nothing, yet its vacuum step lies 0.26 ± 0.05 V from that of the stack with no layer, for an unknown cause. So the zero of these shifts is unsure by about that much, and those from the blank were mostly more negative than the measured ones. This layer's mean shift is negative from the blank and positive from the stack with no layer, so the calculation doesn't show which way it moves a threshold.", "threshold_shift_of_all_cells_V": {"mean": -0.204, "standard_error": 0.069, "cells": 127, "mean_from_the_stack_with_no_layer": 0.061}, "r2SCAN": {"vacuum_step_hafnia_less_silica_eV": -0.749, "slab_gap_eV": 3.776, "highest_filled_state_shares": {"O": 0.96, "Si": 0.0, "Hf": 0.04, "Ga": 0.0, "Dy": 0.0}, "lowest_empty_state_shares": {"O": 0.55, "Si": 0.03, "Hf": 0.18, "Ga": 0.22, "Dy": 0.02}, "threshold_shift_V": -1.147, "largest_force_left_eV_per_angstrom": 0.077, "dopants": {"Dy": {"effective_coordination_number": 6.0, "oxygen_bond_angstrom": 2.307, "share_of_its_oxygens_on_Si": 0.35, "share_of_its_oxygens_on_Hf": 0.55}, "Ga": {"effective_coordination_number": 3.96, "oxygen_bond_angstrom": 1.882, "share_of_its_oxygens_on_Si": 0.33, "share_of_its_oxygens_on_Hf": 0.6}}, "Si_O_Si_bridges": 40, "oxygens_on_one_Si": 16, "O_O_bonds": 0}, "structure_from_the_learned_potentials": {"cell_angstrom": [10.5, 10.5, 29.0], "elements": "O O O O Si Si O Si Si Si Si O O Si O O O O Si O O O Si O O O Si Si O Si Si Si Si O O O O Si O O O Si O Si O O O O Si O O O O O O Si Si O Si O O O O O Si O O O O Si O O Hf O O O O O O O O O O O O O O Hf O Hf O Hf O O Hf O O O O O Hf Hf O Hf O O O O O Hf O Hf Hf Hf O Hf O Hf O Hf O O O O O O Hf Hf Hf O Hf O O O Hf Hf Hf O O O O Hf Hf O O O O Ga Dy O Dy Ga Ga O Ga O O O Dy O O Dy O O", "tags": "11100110101111110100100100100100010101110111101110000011010011101010010111211112112221122211221212112121222222211222121212121112221211212112111211111111111111111111", "positions_angstrom": [[1.337, 4.372, 11.164], [9.348, 7.497, 11.327], [6.979, 6.252, 10.657], [1.158, 9.436, 7.308], [10.282, 9.322, 8.114], [7.954, 2.508, 17.458], [3.16, 0.315, 12.831], [3.871, 9.848, 6.622], [1.725, 4.584, 12.712], [7.702, 5.45, 6.574], [3.836, 0.205, 9.519], [3.99, 7.97, 13.281], [1.059, 6.837, 10.161], [7.741, 7.354, 11.621], [5.872, 7.992, 15.004], [7.744, 3.133, 12.893], [6.388, 6.367, 6.374], [1.12, 8.941, 11.918], [8.786, 3.986, 8.967], [4.925, 8.612, 6.452], [10.196, 4.665, 9.276], [4.45, 1.598, 8.944], [5.206, 7.167, 7.135], [7.119, 1.021, 11.502], [5.641, 7.363, 8.7], [8.546, 9.056, 5.534], [4.073, 6.509, 12.543], [4.771, 2.083, 7.43], [7.656, 3.997, 5.839], [1.093, 5.238, 9.825], [1.164, 9.407, 5.696], [3.706, 4.853, 8.03], [9.131, 0.048, 5.937], [4.891, 4.951, 9.188], [3.899, 6.18, 7.095], [7.981, 3.354, 10.241], [9.299, 10.493, 7.567], [7.099, 2.711, 11.459], [6.931, 10.267, 15.828], [5.518, 3.078, 11.431], [9.624, 7.906, 7.654], [0.446, 2.713, 16.723], [5.036, 5.339, 13.129], [6.248, 10.134, 11.513], [4.977, 10.122, 10.523], [0.422, 7.996, 5.288], [2.419, 0.296, 10.328], [4.434, 6.792, 10.997], [5.531, 6.286, 9.899], [3.931, 3.467, 7.198], [6.352, 2.299, 7.298], [4.395, 0.877, 6.387], [0.125, 0.099, 5.23], [2.744, 9.601, 5.437], [7.529, 6.914, 13.145], [1.923, 0.013, 11.846], [9.46, 7.758, 6.018], [4.17, 3.899, 17.964], [7.792, 2.586, 6.644], [8.871, 6.288, 5.798], [3.256, 2.311, 15.606], [5.83, 10.008, 13.126], [7.132, 8.825, 11.225], [8.246, 1.367, 5.655], [4.989, 8.969, 14.087], [8.867, 2.793, 7.856], [0.734, 0.81, 12.615], [2.251, 5.004, 8.729], [7.91, 5.144, 8.179], [0.234, 8.086, 10.768], [3.472, 9.816, 8.21], [10.47, 9.273, 9.699], [5.552, 9.522, 16.972], [3.355, 9.64, 20.076], [1.478, 9.49, 23.767], [8.849, 10.039, 13.903], [5.513, 2.943, 14.436], [1.924, 9.743, 17.382], [7.943, 5.99, 20.18], [6.721, 5.992, 23.769], [8.596, 5.889, 15.46], [9.595, 6.872, 18.558], [1.793, 7.74, 21.95], [9.536, 9.495, 23.717], [9.532, 5.999, 23.724], [9.62, 2.2, 17.624], [2.795, 2.387, 20.047], [5.573, 0.742, 23.338], [4.323, 4.249, 21.757], [8.165, 5.995, 22.247], [5.786, 8.918, 18.995], [7.866, 7.846, 19.02], [4.323, 0.742, 21.752], [7.048, 4.244, 21.954], [0.015, 5.929, 15.31], [7.048, 0.743, 21.953], [5.796, 2.652, 20.015], [4.279, 6.002, 23.715], [1.116, 7.294, 16.533], [10.254, 7.74, 14.328], [5.577, 4.244, 23.341], [9.238, 0.562, 19.412], [7.047, 7.744, 21.956], [5.211, 4.416, 19.713], [1.796, 0.742, 21.95], [9.575, 0.744, 21.763], [9.535, 2.493, 23.718], [6.722, 9.494, 23.769], [1.793, 4.246, 21.944], [2.911, 9.491, 22.233], [4.28, 9.495, 23.707], [9.08, 4.415, 19.61], [2.501, 0.582, 18.876], [0.33, 0.742, 23.344], [9.574, 4.246, 21.764], [5.572, 7.743, 23.342], [2.071, 7.576, 19.162], [0.331, 4.243, 23.345], [5.484, 5.108, 15.931], [0.328, 7.741, 23.348], [7.97, 9.66, 20.186], [1.477, 5.988, 23.768], [0.63, 10.37, 19.408], [1.478, 2.496, 23.761], [5.624, 6.294, 18.894], [7.061, 7.732, 17.136], [2.123, 1.416, 14.297], [2.913, 5.994, 22.236], [8.163, 9.494, 22.246], [4.28, 2.494, 23.706], [2.264, 3.954, 18.948], [6.722, 2.493, 23.765], [9.158, 9.33, 18.089], [7.672, 3.94, 18.195], [8.165, 2.493, 22.244], [2.478, 8.662, 15.945], [2.912, 2.495, 22.232], [8.744, 2.469, 20.177], [1.642, 2.281, 17.789], [9.575, 7.74, 21.763], [3.358, 5.53, 19.948], [3.993, 7.697, 19.467], [0.464, 8.285, 18.32], [4.322, 7.742, 21.754], [4.407, 0.453, 17.965], [2.715, 3.297, 13.091], [4.134, 7.815, 17.186], [0.049, 9.487, 13.649], [5.758, 0.555, 19.875], [2.573, 5.969, 12.766], [7.062, 4.811, 14.299], [5.605, 6.53, 17.026], [4.578, 3.445, 16.103], [0.465, 1.951, 15.312], [4.59, 3.48, 12.935], [7.429, 1.17, 18.26], [0.519, 4.791, 13.733], [0.546, 4.322, 16.562], [8.087, 8.215, 15.043], [7.667, 2.692, 15.888], [1.51, 9.903, 14.727], [7.456, 1.208, 14.285], [4.157, 9.762, 15.262], [0.48, 4.508, 19.308]]}, "structure_after_r2SCAN": {"cell_angstrom": [10.5, 10.5, 29.0], "elements": "O O O O Si Si O Si Si Si Si O O Si O O O O Si O O O Si O O O Si Si O Si Si Si Si O O O O Si O O O Si O Si O O O O Si O O O O O O Si Si O Si O O O O O Si O O O O Si O O Hf O O O O O O O O O O O O O O Hf O Hf O Hf O O Hf O O O O O Hf Hf O Hf O O O O O Hf O Hf Hf Hf O Hf O Hf O Hf O O O O O O Hf Hf Hf O Hf O O O Hf Hf Hf O O O O Hf Hf O O O O Ga Dy O Dy Ga Ga O Ga O O O Dy O O Dy O O", "tags": "11100110101111110100100100100100010101110111101110000011010011101010010111211112112221122211221212112121222222211222121212121112221211212112111211111111111111111111", "positions_angstrom": [[1.399, 4.381, 11.161], [9.396, 7.483, 11.298], [7.008, 6.245, 10.631], [1.158, 9.436, 7.308], [10.282, 9.322, 8.114], [8.137, 2.496, 17.413], [3.258, 0.299, 12.797], [3.871, 9.848, 6.622], [1.787, 4.576, 12.712], [7.702, 5.45, 6.574], [3.867, 0.198, 9.514], [4.051, 7.964, 13.319], [1.089, 6.84, 10.137], [7.79, 7.351, 11.577], [5.972, 7.967, 14.97], [7.815, 3.131, 12.853], [6.388, 6.367, 6.374], [1.195, 8.936, 11.887], [8.786, 3.986, 8.967], [4.925, 8.612, 6.452], [10.197, 4.656, 9.298], [4.45, 1.598, 8.944], [5.206, 7.167, 7.135], [7.17, 1.015, 11.458], [5.641, 7.363, 8.7], [8.546, 9.056, 5.534], [4.131, 6.51, 12.563], [4.771, 2.083, 7.43], [7.656, 3.997, 5.839], [1.102, 5.236, 9.829], [1.164, 9.407, 5.696], [3.706, 4.853, 8.03], [9.131, 0.048, 5.937], [4.891, 4.956, 9.191], [3.899, 6.18, 7.095], [7.982, 3.356, 10.223], [9.299, 10.493, 7.567], [7.133, 2.701, 11.446], [7.049, 10.266, 15.746], [5.555, 3.064, 11.442], [9.624, 7.906, 7.654], [0.635, 2.732, 16.713], [5.11, 5.344, 13.123], [6.309, 10.124, 11.47], [5.028, 10.108, 10.49], [0.422, 7.996, 5.288], [2.459, 0.303, 10.32], [4.476, 6.81, 11.014], [5.547, 6.287, 9.898], [3.931, 3.467, 7.198], [6.352, 2.299, 7.298], [4.395, 0.877, 6.387], [0.125, 0.099, 5.23], [2.744, 9.601, 5.437], [7.591, 6.917, 13.103], [1.995, 0.008, 11.841], [9.46, 7.758, 6.018], [4.365, 3.92, 17.944], [7.792, 2.586, 6.644], [8.871, 6.288, 5.798], [3.408, 2.32, 15.588], [5.923, 9.981, 13.082], [7.196, 8.821, 11.161], [8.246, 1.367, 5.655], [5.098, 8.965, 14.072], [8.867, 2.793, 7.856], [0.822, 0.804, 12.624], [2.251, 5.004, 8.729], [7.91, 5.144, 8.179], [0.281, 8.092, 10.756], [3.472, 9.816, 8.21], [10.484, 9.281, 9.696], [5.71, 9.561, 16.952], [3.567, 9.628, 20.023], [1.736, 9.47, 23.714], [8.956, 10.039, 13.845], [5.639, 2.959, 14.43], [2.159, 9.741, 17.332], [8.151, 5.956, 20.12], [6.979, 5.971, 23.716], [8.7, 5.907, 15.419], [9.783, 6.873, 18.476], [2.051, 7.719, 21.897], [9.794, 9.474, 23.664], [9.79, 5.979, 23.671], [9.805, 2.218, 17.603], [3.018, 2.361, 20.021], [5.831, 0.722, 23.285], [4.581, 4.229, 21.704], [8.423, 5.975, 22.195], [5.993, 8.93, 18.943], [8.051, 7.838, 18.951], [4.581, 0.722, 21.699], [7.307, 4.224, 21.901], [0.116, 5.941, 15.291], [7.306, 0.723, 21.9], [6.011, 2.653, 19.924], [4.537, 5.982, 23.662], [1.277, 7.296, 16.464], [10.354, 7.746, 14.291], [5.835, 4.223, 23.288], [9.448, 0.541, 19.345], [7.305, 7.723, 21.903], [5.491, 4.435, 19.681], [2.054, 0.722, 21.897], [9.833, 0.723, 21.71], [9.793, 2.473, 23.666], [6.98, 9.473, 23.717], [2.052, 4.226, 21.891], [3.169, 9.471, 22.181], [4.538, 9.474, 23.654], [9.298, 4.386, 19.553], [2.71, 0.581, 18.838], [0.588, 0.721, 23.292], [9.832, 4.226, 21.712], [5.831, 7.722, 23.289], [2.268, 7.563, 19.092], [0.589, 4.222, 23.292], [5.65, 5.112, 15.901], [0.586, 7.72, 23.295], [8.193, 9.637, 20.131], [1.735, 5.968, 23.715], [0.837, 10.365, 19.339], [1.736, 2.475, 23.708], [5.862, 6.318, 18.816], [7.252, 7.764, 17.062], [2.276, 1.4, 14.307], [3.172, 5.973, 22.183], [8.421, 9.473, 22.193], [4.538, 2.474, 23.653], [2.497, 3.96, 18.981], [6.98, 2.473, 23.712], [9.351, 9.332, 18.014], [7.855, 3.928, 18.153], [8.423, 2.473, 22.191], [2.648, 8.645, 15.891], [3.17, 2.474, 22.179], [8.954, 2.446, 20.124], [1.83, 2.319, 17.78], [9.834, 7.72, 21.711], [3.609, 5.548, 19.928], [4.184, 7.692, 19.408], [0.658, 8.281, 18.257], [4.58, 7.722, 21.701], [4.612, 0.489, 17.942], [2.784, 3.3, 13.096], [4.317, 7.83, 17.15], [0.165, 9.503, 13.648], [5.988, 0.549, 19.851], [2.635, 5.963, 12.792], [7.177, 4.824, 14.255], [5.799, 6.567, 16.946], [4.736, 3.452, 16.103], [0.635, 1.923, 15.324], [4.665, 3.488, 12.961], [7.623, 1.147, 18.2], [0.564, 4.783, 13.709], [0.676, 4.332, 16.493], [8.19, 8.22, 14.967], [7.848, 2.669, 15.842], [1.635, 9.883, 14.72], [7.585, 1.21, 14.237], [4.298, 9.799, 15.235], [0.694, 4.51, 19.242]]}, "notes_on_the_results": {"known_limit": "Where our DFT code holds a lanthanide's 4f shell in the core, it uses pslibrary's PAW files with an added f projector. That projector was set by agreement with VASP, so a repeat in VASP isn't wholly independent. "}, "run_times": ["melt and quench of 2 cells with the learned potential PET-MAD, 64 runs (164 atoms): 2,379 to 7,115 s each on 4 vCPUs (AMD EPYC, Intel Xeon).", "r²SCAN relaxation in our DFT code, 128 runs (164 atoms): 133 to 1,207 s each on 16 vCPUs (AMD EPYC, Intel Xeon).", "HSE06 single point in our DFT code, 4 runs (164 atoms): 446 to 975 s each on 16 vCPUs (AMD EPYC, Intel Xeon)."]}